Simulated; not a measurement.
{"formula": "CsAu", "space_group": "Pm-3m", "property": "phonon spectrum", "method": {"name": "harmonic phonons by finite displacements in r²SCAN", "program": "The DFT code for the forces and phonopy 4.13 for the interpolation, with our own scripts for the force constants and sums", "known_error": "In our tests of r²SCAN on insulators without moments, the highest optical frequency at Γ, without any longitudinal shift, was typically 1.3% from the measured one (91 crystals) and the entropy at 298 K 1.2% (62), with nine in ten within about 6 and 4%, but one soft polar mode was 30% too low."}, "notes": ["The force constants are from frozen waves at 14 distinct wavevectors, on a superlattice that is at least 24 Å across.", "The LO–TO splitting is from Born charges and ε∞ found by perturbation theory with r²SCAN.", "The optical frequencies at Γ are without the shift of the longitudinal modes.", "The sums over the modes are given whether or not the crystal survives to each temperature, and leave out anharmonicity and thermal expansion.", "An instability between the calculated wavevectors could be missed, as could a weak one to a uniform strain.", "The Debye temperature is that of a Debye spectrum with the same mean frequency, and can lie far from the usual one, which rests on the sound waves.", "The dispersion's lines are in the reciprocal axes of the conventional cell, and run from Γ up to the wave that doubles the primitive cell. A point with * is interpolated, which is least sure for the lowest branches, and can make a real mode imaginary. At ζ = 0 the longitudinal modes have their shift for that direction.", "The values leave out spin–orbit coupling.", "The remaining notes are on the crystal's structure and ground state.", "A real form can lie above another if it is made at high pressure or temperature. DFT can also misrank two forms, as r²SCAN puts rutile above anatase, and hcp Co above bcc.", "In an intermetallic compound, boride, carbide or silicide of a transition metal, the gap in r²SCAN can be too wide as well as too narrow."], "caution": "The crystal's structure or ground state is in some doubt; see the notes after the results.", "structure": {"cell": {"a": 4.274}, "sites": [["Cs", "1a", 0, 0, 0], ["Au", "1b", 0.5, 0.5, 0.5]], "relaxed_in": "r²SCAN", "starting_structure": "a measured one from the Crystallography Open Database"}, "values": {"has_imaginary_modes": false, "highest_frequency_cm-1": 74, "optical_frequencies_at_gamma_cm-1": [57, 57, 57], "highest_longitudinal_frequency_at_gamma_cm-1": 74, "frequencies_at_zone_boundary_cm-1": {"M": [20, 20, 37, 41, 66, 66], "R": [35, 35, 35, 60, 60, 60], "X": [38, 38, 40, 43, 43, 73]}, "dispersion_cm-1": {"(ζ, 0, 0)": {"ζ = 0": [0, 0, 0, 57, 57, 74], "ζ = 1/8*": [11, 11, 17, 56, 56, 74], "ζ = 1/4": [22, 22, 30, 53, 53, 73], "ζ = 3/8*": [31, 31, 37, 48, 48, 73], "ζ = 1/2": [38, 38, 40, 43, 43, 73]}, "(ζ, ζ, 0)": {"ζ = 0": [0, 0, 0, 57, 57, 74], "ζ = 1/8*": [12, 15, 25, 55, 58, 70], "ζ = 1/4": [19, 28, 40, 49, 61, 63], "ζ = 3/8*": [20, 32, 36, 43, 64, 65], "ζ = 1/2": [20, 20, 37, 41, 66, 66]}, "(ζ, ζ, ζ)": {"ζ = 0": [0, 0, 0, 57, 57, 74], "ζ = 1/8": [16, 16, 30, 57, 57, 67], "ζ = 1/4": [27, 27, 40, 58, 58, 58], "ζ = 3/8": [32, 33, 33, 59, 59, 61], "ζ = 1/2": [35, 35, 35, 60, 60, 60]}}, "density_of_states": {"bin_width_cm-1": 5, "percent_of_modes": [0, 0, 1, 2, 8, 10, 12, 15, 4, 6, 9, 10, 11, 8, 3]}, "mean_frequency_cm-1": 44, "mean_frequency_by_element_cm-1": {"Cs": 53, "Au": 35}, "debye_temperature_of_the_mean_frequency_K": 85, "widest_gap_cm-1": 0, "zero_point_energy_meV_per_atom": 8.2, "vibrational_free_energy_meV_per_atom": {"50 K": 3, "100 K": -13, "200 K": -63, "298 K": -124, "600 K": -359, "1000 K": -731}, "vibrational_entropy_J_per_K_mol_atoms": {"50 K": 22.5, "100 K": 38.5, "200 K": 55.4, "298 K": 65.3, "600 K": 82.7, "1000 K": 95.5}, "isochoric_heat_capacity_J_per_K_mol_atoms": {"50 K": 21.6, "100 K": 24.0, "200 K": 24.7, "298 K": 24.8, "600 K": 24.9, "1000 K": 24.9}, "isochoric_specific_heat_at_298_K_J_per_g_K": 0.151, "mean_on_site_force_constant_N_per_m": {"Cs": 23, "Au": 16}, "rms_displacement_along_one_axis_at_298_K_Å": {"Cs": 0.177, "Au": 0.203}, "rms_displacement_along_one_axis_at_0_K_Å": {"Cs": 0.052, "Au": 0.052}}, "measured": ["Measured: Debye temperature 72 K (CsCl type, 4.2 K, from recoil-free fraction relative to metallic Au, at 1 bar, 197Au Mössbauer spectroscopy).", "Measured: Debye temperature 72 K (CsCl type, from Moessbauer data, at 1 bar, Au-197 Moessbauer)."], "ground_state": {"method": "r²SCAN", "program": "dft", "energy_above_hull_meV_per_atom": 6, "magnetic_order": "none"}, "notes_on_the_results": {"notes": ["The zone's boundary is listed only where a wave doubles the cell. The softest mode there has 82% of its kinetic energy on Au and 18% on Cs. Au moves furthest.", "The spectrum has no gap wider than 6 cm⁻¹.", "The remaining notes are on the crystal's structure and ground state.", "The crystal lies 6 meV per atom above another structure of this formula, one from Alexandria in space group Cmcm."]}, "run_times": {"this_property": ["r²SCAN single point, 6 runs: from 7 s (2 atoms, 8×8×8 k-mesh) to 23 s (4 atoms, 256 k-points) on 4 vCPUs (AMD EPYC), summing to 98 s.", "r²SCAN single point, 13 runs: from 12 s (8 atoms, 128 k-points) to 30 s (16 atoms, 64 k-points) on 16 vCPUs (AMD EPYC), summing to 4.5 min.", "r²SCAN DFPT permittivity and Born charges with their ground state (2 atoms, 256 k-points, further k-points of its own for the field's response): 23 s on 4 vCPUs (AMD EPYC).", "phonopy, phonon spectrum and thermal properties from given force constants (2 atoms): 2 s on 4 vCPUs (AMD EPYC).", "phonopy, phonon density of states from given force constants (2 atoms): 3 s on 4 vCPUs (AMD EPYC).", "phonopy, phonon dispersion from given force constants (2 atoms): 1 s on 4 vCPUs (AMD EPYC).", "Together these used 81 vCPU-minutes."]}}